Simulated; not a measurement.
{"formula": "Y4Si7", "space_group": "Pmm2", "property": "optical response and colour of a metal", "method": {"name": "r²SCAN", "program": "dft", "known_error": "In our tests on 21 metals, its reflectance near 633 nm missed the measured one by 4 percentage points in the median, but by 19 to 28 in copper, TiN and AuAl₂, and in an earlier test by 38 in VN."}, "notes": ["The spectrum is that of independent particles, without local fields or spin–orbit coupling. The free electrons' damping isn't calculated, but taken as 0.1 eV. The transitions between bands are smeared by 0.1 eV, and their lifetimes, which would smooth peaks and dips, are left out.", "A reflectance is a flat surface's at normal incidence, and the colour is that of its mirror reflection in daylight. They and ε are means over polarisations. The film is free-standing and has that mean ε, and the sunlight is AM1.5G. The sphere is far smaller than the wavelength, and a value for a range is a mean over photon energy.", "The lowest plasmon is taken as the first energy at which ε₁ rises through zero with an ε₂ under 2, or under 5 if that zero is sharp. The strongest peak of energy loss can lie far higher. Over 8 eV ε₁ often grazes zero, so the plasmon can be many eV wide, and another zero could have counted. Its energy hasn't been tested against measurement."], "caution": "The crystal's structure or ground state is in some doubt; see the notes after the results.", "values": {"unscreened_plasma_energy_of_free_electrons_eV": 3.25, "least_unscreened_plasma_energy_over_polarisations_eV": 2.39, "polarisation_of_plasmon_and_onset": "along a", "lowest_plasmon_eV": 15.91, "interband_onset_eV": null, "reflectance_percent": {"450 nm": 53, "550 nm": 53, "633 nm": 57, "650 nm": 57}, "permittivity_at_633_nm": {"ε1": -1.7, "ε2": 22}, "interband_ε2": {"0.5 eV": 79, "0.75 eV": 50, "1 eV": 38, "1.25 eV": 33, "1.5 eV": 26, "2 eV": 21, "3 eV": 15, "5 eV": 9.0}, "plasmonic_quality_−ε1/ε2_at_633_nm": 0.08, "colour_CIELAB": {"L*": 78, "a*": 2, "b*": 1, "C*": 3}, "sunlight_absorbed_by_an_opaque_piece_percent": 41, "daylight_through_a_10_nm_film_percent": 23, "width_of_hyperbolic_range_eV": 0.0, "absorption_of_a_small_sphere_in_water_um2_per_um3": {"400 to 700 nm": 15, "700 to 1350 nm": 4.9}, "mean_interband_ε2_from_800_to_2500_nm": 42}, "structure": {"cell": {"a": 3.987, "b": 4.088, "c": 13.568}, "sites": [["Y", "1a", 0, 0, 0], ["Y", "1b", 0, 0.5, 0.2508], ["Y", "1c", 0.5, 0, 0.7536], ["Y", "1d", 0.5, 0.5, 0.4988], ["Si", "1a", 0, 0, 0.4146], ["Si", "1a", 0, 0, 0.5854], ["Si", "1b", 0, 0.5, 0.6673], ["Si", "1b", 0, 0.5, 0.8397], ["Si", "1c", 0.5, 0, 0.1579], ["Si", "1c", 0.5, 0, 0.3263], ["Si", "1d", 0.5, 0.5, 0.9368]], "relaxed_in": "r²SCAN", "starting_structure": "a guess, made by putting other elements into another crystal's structure, and relaxing or resizing it with learned potentials"}, "ground_state": {"method": "r²SCAN", "program": "dft", "energy_above_hull_meV_per_atom": 81, "magnetic_order": "none"}, "notes_on_the_results": {"notes": ["The free electrons' plasma energy is 3.25 eV (3.7 along a, 3.5 along b and 2.4 along c). The plasmon is given for light polarised along a, where the crystal conducts best. With the transitions between bands, the lowest plasmon lies at 15.91 eV, where that polarisation's ε₁ rises through zero and ε₂, with the free electrons' part, is 0.15.", "For light polarised along a, the ε₂ of the transitions between bands is already over 1 at 0.3 eV, the lowest energy that is looked at, so no onset is given. A clear window, in which it stays under 1 just above the plasmon, is looked for only where the plasmon lies under 5 eV.", "At 633 nm, by axis, ε is −2.7 + 23i along a, −3.8 + 19i along b and 1.4 + 24i along c. Depending on the polarisation, it reflects 58% along a, 57% along b and 56% along c, a contrast of 2 points.", "The absorption of a small sphere of it in water has no strong, clear peak between 0.5 and 5 eV, but rises to 59 μm² per μm³ by 5 eV. The sphere's plasmon needs ε₁ near −3.5 and a small ε₂.", "From 1.52 eV to 2.48 eV, ε₁ is negative for one polarisation and positive for another, and that is the widest of several such stretches. But to count as hyperbolic it has to be larger in size than ε₂ in both, and no such range is 0.05 eV wide. Within that stretch it comes nearest at 2.28 eV, where ε is −1.4 + 17i along a, −1.2 + 15i along b and 1.7 + 22i along c.", "The remaining notes are on the crystal's structure and ground state.", "Another structure of this formula, one built by analogy with a form of Tb₄Si₇, in space group C2/m, lies 12 meV per atom below the crystal."]}, "run_times": {"this_property": ["r²SCAN single point with independent-particle optics (11 atoms, 288 k-points, 144-point k-mesh for the optics, 122 bands, k·p interpolation between the k-points): 1.8 min on 4 vCPUs (AMD EPYC)."]}}